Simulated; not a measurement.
{"formula": "CeNiC2", "space_group": "Amm2", "property": "relaxed structure and ground state", "method": {"name": "r²SCAN+D3", "program": "dft", "in_general": "The crystal is relaxed with density functional theory in a plane-wave PAW code, using r²SCAN+D3, with spin. That is r²SCAN, a meta-GGA functional, with the D3(BJ) correction for dispersion forces. DFT starts from a learned potential's guess (PET-MAD or PET-OMat) where that lies near the starting structure, and from the starting structure too where the guess goes far. A few collinear magnetic orders are tried wherever a moment survives, and the relaxation keeps the starting symmetry unless such an order lowers it. All this is at 0 K, for perfectly ordered crystals, without zero-point energy, spin–orbit coupling or a Hubbard U. D3 adds an attraction between pairs of atoms, whose strength goes by their elements and their numbers of neighbours. It is used with Becke–Johnson damping and without its three-body term. D4 has one, but its pair terms differ too, since they depend on charges and have other fitted numbers. In the binding between layers, chains or molecules, that difference outweighed the triples in about half of 38 crystals that we compared. For some elements the pairs' strength can change abruptly with the number of neighbours, which put steps of up to 75 meV per atom in the energies of their measured crystals as we scaled the cells. Such steps turned up with Cr, Mn, Fe, Co, Ni, Ge, Mo, Tc, Ru, Pd, In, Sn, W, Re, Tl and Pb, though seldom with some of them."}, "notes": ["r²SCAN leaves the 4f electron of trivalent Ce at the Fermi level, which can make an insulator a metal. A partly filled 4f shell has several states in r²SCAN, and a calculation can end in one that is up to 0.1 eV per atom above the lowest.", "The dispersion term of r²SCAN+D3 can change abruptly with an atom's number of neighbours. As we scaled measured crystals' cells, this put steps of up to 15 meV per atom in the energies of some with Ni. We didn't check this crystal or its elements' references for such a step. One could make its cell and energy wrong."], "caution": "Some of these results are doubtful; see the notes after them.", "structure": {"cell": {"a": 3.842, "b": 4.493, "c": 6.024}, "sites": [["Ce", "2a", 0, 0, 0], ["Ni", "2b", 0.5, 0, 0.3948], ["C", "4e", 0.5, 0.153, 0.7038]], "relaxed_in": "r²SCAN+D3", "starting_structure": "a calculated one from the Materials Project", "before_relaxation": {"space_group": "Amm2", "cell": {"a": 3.863, "b": 4.509, "c": 6.059}, "sites": [["Ce", "2a", 0, 0, 0], ["Ni", "2b", 0.5, 0, 0.3945], ["C", "4e", 0.5, 0.1526, 0.7037]]}}, "values": {"volume_Å3_per_atom": 13.0, "density_g_per_cm3": 7.12, "formation_energy_eV_per_atom": -0.326, "band_gap_eV": 0.0, "magnetic_order": "antiferromagnetic", "net_spin_moment_μB_per_formula_unit": 0.0, "largest_atomic_spin_moment_μB": 0.74}, "notes_on_the_results": {"notes": ["Relaxed CeNiC₂: space group Amm2, 4 atoms in the primitive cell, 13.00 Å³ per atom, 7.12 g/cm³", "Neighbours: Ce has 8 C (4 at 2.71 and 4 at 2.76 Å) and 6 Ni (4 at 3.02 and 2 at 3.06 Å). Ni has 4 C (2 at 1.94 and 2 at 1.98 Å) and 6 Ce (4 at 3.02 and 2 at 3.06 Å). C has 1 C at 1.37 Å, 2 Ni at 1.94 and 1.98 Å and 4 Ce (2 at 2.71 and 2 at 2.76 Å). The shortest Ce–Ce distance is 3.76 Å and Ni–Ni 3.76 Å.", "Formation energy: −0.326 eV per atom, from fcc Ce (space group Fm-3m), ferromagnetic fcc Ni (space group Fm-3m) and graphite (space group P6_3/mmc).", "Magnetism: undecided, since the states that were compared may fill their orbitals differently. The results here are for the one that ends lowest, which is antiferromagnetic, with no net moment. Spins are opposed in all of the Ce–Ce pairs at 3.76 Å and in all at 3.84 Å. The spins form alternating (102) layers, 2.4 Å apart. The moments within atomic spheres, whose radii are about 0.4 of each atom's shortest bond and so grow with it, are Ce ±0.74 μB.", "This is the lowest state found from ten collinear starts. On the structure relaxed from parallel spins, rougher runs with fewer k-points give the states these energies in meV per Ce, by the share of Ce–Ce pairs that are opposed: this order (all at 3.76 Å, all at 3.84 Å and none at 6.04 Å), −77; none at 3.76 Å, all at 3.84 Å and none at 6.04 Å, −73; half at 3.76 Å, all at 3.84 Å and none at 6.04 Å, −63; half at 3.76 Å, all at 3.84 Å and all at 6.04 Å, −60; parallel, 0. With each relaxed and with the full k-points, this state lies 75 meV per Ce below parallel spins. The list leaves out further states, from −57 up.", "In our runs on such 4f spins, the parallel order and the best opposed one mostly lie within a few meV, so a difference this large probably comes from another filling of the 4f orbitals. It isn't counted as a coupling of the spins, and the order is in doubt.", "Band gap (r²SCAN+D3): none, so it is a metal. The density of states at the Fermi level, averaged over about 0.1 eV, is 0.47 per eV per atom."], "on_the_method": {"caveats": ["In our runs on such 4f spins, the parallel order and the best opposed one mostly lie within a few meV, so a difference this large probably comes from another filling of the 4f orbitals. It isn't counted as a coupling of the spins, and the order is in doubt."]}}, "run_times": {"this_calculation": ["r²SCAN+D3 single point, 14 runs: from 10 s (4 atoms, 576 k-points, light settings) to 3.3 min (8 atoms, 300 k-points, spin-polarised, light settings) on 4 vCPUs, summing to 14 min.", "r²SCAN+D3 single point, 2 runs (spin-polarised): 33 s (8 atoms, 1,008 k-points) and 5.6 min (16 atoms, 160 k-points, light settings) on 16 vCPUs.", "r²SCAN+D3 relaxation (4 atoms, 672 k-points, spin-polarised, 8 steps): 3.1 min on 4 vCPUs (AMD EPYC).", "r²SCAN+D3 relaxation, 2 runs (spin-polarised): 54 s (8 atoms, 360 k-points, 6 steps) and 3.8 min (4 atoms, 4,050 k-points, 10 steps) on 16 vCPUs.", "r²SCAN+D3 single point with band energies (8 atoms, 1,008 k-points, bands at 348 k-points, spin-polarised): 79 s on 16 vCPUs (Intel Xeon).", "s-dftd3, D3 dispersion energies at several volumes (4 atoms): 1 s on 4 vCPUs (AMD EPYC).", "Together these used 4.4 vCPU-hours."]}}